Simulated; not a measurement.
{"fragment": "BH2", "formula": "BH2", "face": "Mo(110)", "about": "Part of a network of reactions for the thermal atomic layer deposition of Mo on itself. The slab was cut from the crystal at rev-vdW-DF2's lattice (a = 3.149 Å), and is 6.7 Å thick, with its lowest 50% of atoms held. In rev-vdW-DF2's tests of this slab with Cl, CO and an adatom, a finer k-mesh than the energies' moved an energy of adsorption by up to 0.03 eV (1.5%), a wider cell (where the site was the same) by 0.02 eV (0.8%), and more held layers by 0.02 eV (0.9%), where the percentages are of those energies' mean size. ", "method": "Plane-wave PAW DFT. rev-vdW-DF2 made the structures and vibrations, from starts that learned potentials proposed, and r²SCAN+rVV10, optB88-vdW and RPBE are single points on those structures. optB88-vdW is close kin to rev-vdW-DF2, so their agreement shows little, and RPBE has no dispersion, so it binds large fragments too weakly. A star marks what is adsorbed. Each fragment is alone in its cell on a clean face, where a film that grows is crowded and rough. Energies are electronic, with no zero-point energy unless they say so. The slab is Mo64, with its lowest 32 atoms held, in a cell of 1.12 nm² by 22.5 Å, with a dipole correction. Its k-mesh is 2×2 shifted for structures and 3×3 for energies, which are extrapolated from a Gaussian smearing of 0.2 eV. Each energy had a search for lower electronic states. rev-vdW-DF2's also tested for a magnet, and the other methods have spin only where it found one. Free molecules and solids were relaxed in rev-vdW-DF2 too, in cells and meshes of their own, and each method has one cutoff for them and the slab. Atoms count as bonded within 1.22 times the sum of their covalent radii plus 0.1 Å, and hollows of different stacking aren't told apart. Wavenumbers are with the slab held still, so by the reduced mass the stretch of a bond to one of its atoms is too low, by up to about half where that atom is much the lighter.", "search": "The learned potential PET-MAD relaxed 32 starts, which were made by docking it at random sites. It then tried 16 changes to the lowest. Another learned potential relaxed 96 more starts. DFT relaxed 2 of the proposed structures.", "known_errors": ["Against 9 binding energies of H, O and small molecules on Ru, Rh and Ir, derived from measurements, the mean absolute error was 0.33 eV (29% of the mean size) in rev-vdW-DF2, 0.49 (43%) in r²SCAN+rVV10, 0.33 (29%) in optB88-vdW and 0.29 (25%) in RPBE. In rev-vdW-DF2, all of them were too strong. RPBE's error is mostly that of NH₃ and two alkanes, which it binds too weakly or not at all. In rev-vdW-DF2, 7 differences between them of over 0.2 eV (0.61 on average) were 25% off, and 100% had the right sign. So rev-vdW-DF2 missed our pass mark (0.2 eV and 25%, with differences under 50% off and 85% right in sign). Trends between faces are barely tested. No measured case had a halogen, a precursor or a large ligand, or was on Mo or a compound.", "A random 75 early fragments were searched again, about three times as hard and from another seed. In rev-vdW-DF2 that found a state over 0.1 eV lower (3% of a mean formation energy) in 6 of them, by at most 0.8 eV. The larger ones among them had had about 50 to 65 starts on PET-MAD, where later ones have 112."], "formation_energy_eV": {"reaction": "BH3(g) → BH2* + 0.5 H2(g)", "rev-vdW-DF2": -2.46, "r²SCAN+rVV10": -2.66, "optB88-vdW": -2.31, "RPBE": -2.05, "range": "0.61 eV, 26% of their mean size (0.35 eV without RPBE)", "signs": "agree"}, "in_rev-vdW-DF2": {"bonded": "B to 4 Mo; H to 1 Mo (×2)", "bonds_to_the_slab_Å": {"B1–Mo(s)": [2.15, 2.15, 2.67, 2.68], "H2–Mo(s)": [2.1], "H3–Mo(s)": [2.09]}, "own_bonds_Å": {"B1–H2": 1.25, "B1–H3": 1.25}, "bader_charge_e": -0.7, "bader_charges_e": {"B1": 0.35, "H2": -0.53, "H3": -0.53}, "work_function_eV": {"clean": 4.84, "with_it": 4.77}, "d_band_centre_of_the_bonded_atoms_when_clean_eV": -0.21, "largest_move_of_a_slab_atom_Å": 0.07, "wavenumbers_cm-1": "196 391 423 438 497 652 1058 2148 2253", "structure_Å": "B1 0.00 0.00 1.48; H2 0.63 0.89 2.09; H3 -0.63 -0.89 2.09; Mo(s) -0.93 -1.31 0.06; Mo(s) -1.83 1.30 0.02; Mo(s) 1.83 -1.29 0.02; Mo(s) 0.93 1.32 0.06"}, "run_times": ["a search for a fragment's poses with the learned potential PET-MAD (67 atoms): 129 s on 16 vCPUs (AMD EPYC).", "relaxations with a learned potential, and not DFT (67 atoms): 8 s on one shared H100.", "rev-vdW-DF2 relaxation of a slab, 3 runs (64 to 67 atoms): 29 to 160 s each on 16 vCPUs (AMD EPYC).", "rev-vdW-DF2 single point on a slab, with a search for lower electronic states, 3 runs (64 to 67 atoms): 19 to 427 s each on 16 vCPUs (AMD EPYC).", "r²SCAN+rVV10 single point on a slab, with a search for lower electronic states, 2 runs (64 to 67 atoms): 123 to 203 s each on 16 vCPUs (AMD EPYC).", "optB88-vdW single point on a slab, with a search for lower electronic states, 2 runs (64 to 67 atoms): 37 to 66 s each on 16 vCPUs (AMD EPYC).", "RPBE single point on a slab, with a search for lower electronic states, 2 runs (64 to 67 atoms): 32 to 67 s each on 16 vCPUs (AMD EPYC).", "rev-vdW-DF2 force constants of an adsorbate by finite differences in the DFT code (67 atoms): 351 s on 16 vCPUs (AMD EPYC)."]}